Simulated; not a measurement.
{"formula": "Ba2Sr5Bi3P2", "space_group": "I4/mmm", "property": "electric field gradients and quadrupole couplings", "method": {"name": "r²SCAN+rVV10", "program": "dft", "known_error": "In our tests on 74 crystals, 83 quadrupole couplings of various elements lay typically 10% from the measured ones, and within 25% four times in five, though small ones can be far off."}, "notes": ["The gradients are for atoms at rest. Vzz is the tensor's principal value of largest size. A coupling is the size of eQVzz/h, for the isotope's tabulated quadrupole moment Q (Stone, IAEA, INDC(NDS)-0833, 2021, and for Bi arXiv:2503.19488). A site's number counts its element's sites in the structure's order. The gradients are calculated with harder PAW data than usual, which can change the gradients at elements other than Bi by about a tenth.", "Spin–orbit coupling is left out, which can move the gradients at and beside Bi. In our tests it moved some heavy elements' by next to nothing, and Bi's in Bi₂Se₃ by over half."], "values": {"sites": {"Ba": {"Vzz_1e21_V_per_m2": -15.5, "asymmetry": 0.0, "isotope": "137Ba", "quadrupole_coupling_size_MHz": 88.5, "highest_NQR_line_MHz": 44.3}, "Sr1": {"Vzz_1e21_V_per_m2": -16.4, "asymmetry": 0.0, "isotope": "87Sr", "quadrupole_coupling_size_MHz": 121, "highest_NQR_line_MHz": 20.2}, "Sr2": {"Vzz_1e21_V_per_m2": -16.1, "asymmetry": 0.16, "isotope": "87Sr", "quadrupole_coupling_size_MHz": 119, "highest_NQR_line_MHz": 19.8}, "Bi1": {"Vzz_1e21_V_per_m2": 11.6, "asymmetry": 0.0, "Vzz_axis": "along c", "isotope": "209Bi", "quadrupole_coupling_size_MHz": 119, "highest_NQR_line_MHz": 19.8}, "Bi2": {"Vzz_1e21_V_per_m2": -14.5, "asymmetry": 0.0, "Vzz_axis": "along c (towards a neighbouring Ba)", "isotope": "209Bi", "quadrupole_coupling_size_MHz": 148, "highest_NQR_line_MHz": 24.7}, "P": {"Vzz_1e21_V_per_m2": 1.18, "asymmetry": 0.0}}}, "structure": {"cell": {"a": 5.684, "c": 29.424}, "sites": [["Ba", "4e", 0, 0, 0.2044], ["Sr", "2a", 0, 0, 0], ["Sr", "8g", 0, 0.5, 0.0978], ["Bi", "2b", 0, 0, 0.5], ["Bi", "4e", 0, 0, 0.3256], ["P", "4e", 0, 0, 0.0985]], "relaxed_in": "r²SCAN+rVV10", "starting_structure": "a calculated one from the Alexandria database"}, "ground_state": {"method": "r²SCAN+rVV10", "program": "dft", "energy_above_hull_meV_per_atom": 102, "magnetic_order": "none"}, "notes_on_the_results": {"notes": ["By Löwdin's projections, Bi1's p orbital along the axis of Vzz holds 1.22 electrons, and the two across it 1.31 each on average; Bi2's p orbital along the axis of Vzz holds 1.34 electrons, and the two across it 1.31 each on average. These counts move charge from anions to cations, so they compare only between sites with like neighbours, and to about 0.03 electron. In our tests an imbalance of under 0.2 electron followed the gradient poorly.", "At Ba, Sr1, Sr2 and P, a coarser mesh of k-points may change the gradient by up to a quarter, or by 0.04 × 10²¹ V/m² where it is small."]}, "run_times": {"this_property": ["r²SCAN+rVV10 single point with electric field gradients, 2 runs (12 atoms, 800 eV cutoff): 40 s (243 k-points) and 60 s (512 k-points) on 16 vCPUs (AMD EPYC).", "r²SCAN+rVV10 single point (12 atoms, 243 k-points): 18 s on 16 vCPUs (AMD EPYC).", "Together these used 31 vCPU-minutes."]}}